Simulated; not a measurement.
{"material": "Nb₃In on AlGaN₂(000-1)", "family": "contacts to nitride semiconductors", "design": {"semiconductor": "AlGaN2", "face": "(000-1)", "contact": "Nb3In"}, "name": "Nb₃In on AlGaN₂(000-1)", "semiconductor": "AlGaN2", "semiconductor_face": "(000-1)", "contact": "Nb3In", "contact_structure": "relaxed from COD 1538629", "contact_space_group": "Pm-3n", "spin": "none, so any magnetic order is left out", "terminating_element": null, "segregated_element": null, "method": "Periodic cells of alternating semiconductor and contact, each with two interfaces and its own orientation of the contact, which takes the strain. The learned potential PET-MAD chose each cell's endings and arrangement. Our DFT code then relaxed all but the semiconductor's middle in r²SCAN (PAW, 480 eV). A barrier joins r²SCAN's Fermi level to the bulk's HSE06 band edges through the electrostatic potential in that middle, with spin–orbit coupling in the valence edge. It is the named face's, and the interface energy is the mean of that face's and the opposite one's. The interface energy is against the bulk semiconductor and the strained contact, whose strain energy is the learned potential's, at the chemical potentials given, which are in the middle of any range that is left free, and against the pure element for any added atoms. That with no reservoir has each cell at the potentials that favour it least, of those that the two crystals allow with the difference between the two mixed elements held as given. A relaxation has settled once its forces are under 0.12 eV/Å and the next step promises under 0.03 eV, or once they are under 0.35 eV/Å and two steps have gained under 0.03 eV.", "check_against_measurements": {"summary": "This method failed its comparison with measurements on such contacts. Against published electron barriers of 13 contacts on GaN and AlN, it was 1.16 eV off (root mean square), though studies of n-type and p-type layers differ by more than that among themselves. Within one study, the difference between two contacts was 1.00 eV off, which is worse than the 0.42 eV of predicting none. AlGaN₂, BN, most compounds and interface energies are unchecked. That comparison came before the search was made to favour stoichiometric faces, and a rerun of most of its cases was still worse than predicting none. The calculated gaps of GaN and AlN are 3.15 and 5.61 eV, against a measured 3.43 (Liu et al., MRS Proceedings) and 6.02 (Physical Review B 82, 075208, 2010). So these values are this method's, and aren't known to be a real contact's.", "properties": {}}, "notes": ["across this face the ordered alloy is a stack of pure planes, and each face is tried with only three of its four endings, so which parent compound's layer the contact meets, and a surplus of up to a plane, needn't be a preference", "on this polar face the barrier is rough, as the potential's slope in the semiconductor's middle is followed in a straight line to the face", "every interface is clean and at 0 K; the search lets the outer 3 to 4 Å of each crystal mix, which for a reactive metal can take up most or all of the contact, as that may be only 11 Å thick", "the search is short and can miss the lowest arrangement, and the barriers have no image lowering or band bending", "the k-mesh is shifted to leave out the zone's centre, so states at a band's very edge aren't sampled; a negative barrier means that the Fermi level lies in the band, and its size is rough", "VASP supplied the band edges' small steps from the k-mesh to the true extrema, and the spin–orbit shift", "the two mixed elements' chemical potentials differ as the energies of formation of AlN and GaN do, or as nearly as the contact allows", "in choosing the cells, any more or less N than a stoichiometric face has was priced at whichever end of the semiconductor's range of chemical potentials favours it least", "AlGaN₂ is an ordered crystal, which stands for the alloy with equal parts", "the search could add or remove outer atoms, so the element that meets the contact needn't be the one that usually ends this face"], "caution": "Some of these results are doubtful; see the notes after them.", "electron_barrier_eV": 1.73, "hole_barrier_eV": 2.45, "hse06_band_gap_eV": 4.18, "interface_energy_J_per_m2": 0.27, "interface_energy_with_no_reservoir_J_per_m2": 0.95, "values_are": "means over the cells", "cells_without_a_result": 0, "barrier_standard_error_eV": 0.27, "barrier_standard_error_is": "from the 0.27 eV by which such a contact's cells usually scatter", "chemical_potentials_against_the_elements_eV": {"Al": -2.6, "Ga": -0.65, "N": -0.65, "Nb": -0.03, "In": -0.1}, "cells": [{"contact_face": "(210)", "contact_strains_percent": [6.0, 2.6], "area_angstrom2": 68.5, "formula": "Al32Ga32In12N73Nb37", "electron_barrier_eV": 1.73, "hole_barrier_eV": 2.45, "interface_energy_J_per_m2": 0.27, "rough_electron_barrier_at_the_opposite_face_eV": 1.43, "k_mesh": [6, 2, 1], "largest_force_eV_per_angstrom": 0.123, "relaxation_settled": true, "thickest_mixed_layer_angstrom": 2.0, "contact_atoms": 49, "contact_atoms_over_3.6_angstrom_from_the_semiconductors": 24, "structure_from_the_learned_potential": {"lattice_angstrom": [[4.718, 2.724, 0.0], [-6.291, 10.896, 0.0], [-3.07, 3.915, 35.267]], "species": ["Nb", "In", "Nb", "Nb", "Nb", "Nb", "Nb", "In", "N", "Nb", "Nb", "In", "Nb", "Nb", "Nb", "Nb", "N", "N", "N", "Nb", "N", "N", "N", "N", "Nb", "Ga", "Ga", "Ga", "N", "N", "N", "N", "N", "N", "N", "Ga", "N", "Ga", "Ga", "Ga", "Ga", "Al", "Al", "Al", "Al", "Al", "Al", "Al", "Al", "N", "N", "N", "N", "N", "N", "N", "N", "Ga", "Ga", "Ga", "Ga", "Ga", "Ga", "Ga", "Ga", "N", "N", "N", "N", "N", "N", "N", "N", "Al", "Al", "Al", "Al", "Al", "Al", "Al", "Al", "N", "N", "N", "N", "N", "N", "N", "N", "Ga", "Ga", "Ga", "Ga", "Ga", "Ga", "Ga", "Ga", "N", "N", "N", "N", "N", "N", "N", "N", "Al", "Al", "Al", "Al", "Al", "Al", "Al", "Al", "N", "N", "N", "N", "N", "N", "N", "N", "Ga", "Ga", "Ga", "Ga", "Ga", "Ga", "Ga", "Ga", "N", "N", "N", "N", "N", "N", "N", "N", "Al", "Al", "Al", "Al", "Al", "Al", "Al", "Al", "N", "N", "N", "N", "N", "N", "N", "N", "Nb", "Nb", "Nb", "In", "Nb", "In", "Nb", "N", "In", "Nb", "Nb", "In", "Nb", "Nb", "Nb", "Nb", "In", "Nb", "Nb", "In", "Nb", "Nb", "Nb", "Nb", "In", "Nb", "Nb", "In", "Nb", "Nb", "Nb", "Nb", "In"], "cartesian_positions_angstrom": [[2.26, 6.689, -14.134], [0.499, 4.34, -13.625], [-0.972, 6.933, -13.699], [-1.319, 10.382, -13.623], [-3.704, 9.017, -13.579], [2.223, 1.728, -13.445], [3.605, 4.609, -13.044], [1.063, 8.848, -12.662], [2.815, 3.017, -11.782], [0.716, 6.17, -11.273], [-1.484, 13.316, -11.525], [-3.198, 10.77, -11.325], [-1.294, 4.471, -11.308], [0.936, 2.476, -11.029], [-1.526, 8.093, -11.038], [-0.058, 10.854, -10.811], [-1.137, 6.3, -10.03], [0.108, 1.183, -9.746], [0.622, 4.191, -10.016], [2.828, 4.484, -10.275], [-0.463, 9.15, -9.707], [-3.116, 8.087, -9.696], [-1.524, 11.922, -9.989], [2.169, 6.471, -9.743], [1.529, 8.535, -9.861], [0.113, 3.719, -8.086], [-3.189, 8.964, -7.955], [-1.65, 11.799, -8.04], [3.288, 5.481, -7.28], [-1.608, 8.145, -7.18], [1.562, 2.693, -7.316], [0.096, 5.467, -7.264], [1.599, 8.246, -7.4], [-3.245, 10.854, -7.471], [-4.815, 8.228, -7.227], [-4.894, 11.781, -8.039], [-6.316, 10.811, -7.211], [3.19, 3.597, -7.782], [1.69, 6.35, -7.852], [-1.39, 6.422, -7.936], [-0.148, 9.162, -7.769], [-0.036, 10.918, -5.349], [-3.18, 10.885, -5.448], [1.59, 8.2, -5.405], [-1.588, 8.167, -5.315], [3.196, 5.46, -5.36], [0.033, 5.449, -5.359], [-0.003, -0.034, -5.34], [1.568, 2.707, -5.383], [-1.623, 11.779, -4.81], [-4.726, 11.793, -4.835], [0.009, 9.08, -4.832], [-3.167, 9.089, -4.822], [1.604, 6.377, -4.854], [-1.557, 6.343, -4.818], [3.14, 3.634, -4.838], [0.028, 3.641, -4.809], [-1.573, 11.804, -2.846], [-4.718, 11.804, -2.846], [0.0, 9.08, -2.846], [-3.145, 9.08, -2.846], [1.573, 6.356, -2.846], [-1.573, 6.356, -2.846], [3.145, 3.632, -2.846], [0.0, 3.632, -2.846], [0.0, 10.896, -2.178], [-3.145, 10.896, -2.178], [1.573, 8.172, -2.178], [-1.573, 8.172, -2.178], [3.145, 5.448, -2.178], [0.0, 5.448, -2.178], [0.0, 0.0, -2.178], [1.573, 2.724, -2.178], [0.0, 10.896, -0.286], [-3.145, 10.896, -0.286], [1.573, 8.172, -0.286], [-1.573, 8.172, -0.286], [3.145, 5.448, -0.286], [0.0, 5.448, -0.286], [0.0, 0.0, -0.286], [1.573, 2.724, -0.286], [-1.573, 11.804, 0.286], [-4.718, 11.804, 0.286], [0.0, 9.08, 0.286], [-3.145, 9.08, 0.286], [1.573, 6.356, 0.286], [-1.573, 6.356, 0.286], [3.145, 3.632, 0.286], [0.0, 3.632, 0.286], [-1.573, 11.804, 2.252], [-4.718, 11.804, 2.252], [0.0, 9.08, 2.252], [-3.145, 9.08, 2.252], [1.573, 6.356, 2.252], [-1.573, 6.356, 2.252], [3.145, 3.632, 2.252], [0.0, 3.632, 2.252], [0.0, 10.896, 2.919], [-3.145, 10.896, 2.919], [1.573, 8.172, 2.919], [-1.573, 8.172, 2.919], [3.145, 5.448, 2.919], [0.0, 5.448, 2.919], [0.0, 0.0, 2.919], [1.573, 2.724, 2.919], [-0.001, 10.896, 4.802], [-3.148, 10.9, 4.809], [1.575, 8.172, 4.805], [-1.57, 8.169, 4.798], [3.147, 5.448, 4.811], [0.004, 5.45, 4.812], [0.001, 0.004, 4.8], [1.575, 2.721, 4.808], [-1.573, 11.811, 5.386], [-4.726, 11.801, 5.408], [-0.002, 9.08, 5.389], [-3.141, 9.076, 5.376], [1.576, 6.361, 5.401], [-1.575, 6.359, 5.394], [3.149, 3.627, 5.399], [0.005, 3.629, 5.39], [-3.131, 9.068, 7.313], [-1.575, 11.825, 7.329], [-0.004, 9.087, 7.336], [-1.583, 6.362, 7.346], [0.01, 3.625, 7.339], [3.157, 3.617, 7.352], [1.552, 0.902, 7.37], [1.576, 6.369, 7.361], [0.003, 10.916, 7.988], [-3.14, 10.88, 7.972], [-1.566, 8.179, 8.048], [-0.012, 5.447, 7.992], [-1.564, 2.708, 8.012], [-3.162, 5.477, 8.047], [1.585, 2.724, 8.043], [-1.581, 13.606, 8.105], [-0.049, 10.931, 9.84], [-3.116, 10.856, 9.812], [0.005, 5.437, 9.853], [-1.552, 8.185, 9.93], [-1.545, 2.722, 9.879], [1.588, 2.729, 9.922], [1.519, 8.235, 9.94], [-6.287, 10.829, 10.025], [1.574, 6.379, 10.342], [-3.151, 9.074, 10.542], [0.014, 3.634, 10.442], [-0.05, 9.2, 10.576], [-4.663, 11.777, 10.449], [-1.555, 6.358, 10.514], [-1.616, 11.709, 10.56], [3.163, 3.633, 10.637], [-1.556, 9.925, 12.38], [-4.033, 11.723, 12.4], [-3.671, 8.212, 12.511], [1.718, 6.273, 12.463], [-1.529, 6.448, 12.598], [0.056, 3.686, 12.669], [3.184, 3.667, 12.771], [0.408, 0.587, 13.121], [0.544, 8.343, 13.85], [-1.787, 12.574, 14.24], [1.192, 1.912, 14.72], [-3.395, 10.105, 14.81], [-2.052, 7.479, 14.938], [0.644, 5.404, 14.981], [-1.692, 4.101, 14.976], [-0.491, 10.51, 15.361], [3.095, 3.943, 15.88], [0.599, 8.312, 16.755], [0.346, 3.248, 17.016], [-1.144, 5.858, 17.265], [-3.095, 12.058, 17.001], [-5.47, 10.641, 16.961], [-2.654, 8.498, 17.195], [1.85, 6.106, 17.658], [-0.703, 10.54, 18.243], [3.039, 4.093, 18.916], [-3.478, 9.879, 19.328], [1.322, 1.614, 19.303], [-0.585, 7.698, 19.518], [-3.012, 6.347, 19.476], [-0.101, 4.267, 19.544], [-1.974, 12.773, 19.752], [1.9, 6.304, 20.673]]}, "structure_relaxed_in_r2scan": {"lattice_angstrom": [[4.718, 2.724, 0.0], [-6.291, 10.896, 0.0], [-2.977, 3.863, 35.306]], "species": ["Nb", "In", "Nb", "Nb", "Nb", "Nb", "Nb", "In", "N", "Nb", "Nb", "In", "Nb", "Nb", "Nb", "Nb", "N", "N", "N", "Nb", "N", "N", "N", "N", "Nb", "Ga", "Ga", "Ga", "N", "N", "N", "N", "N", "N", "N", "Ga", "N", "Ga", "Ga", "Ga", "Ga", "Al", "Al", "Al", "Al", "Al", "Al", "Al", "Al", "N", "N", "N", "N", "N", "N", "N", "N", "Ga", "Ga", "Ga", "Ga", "Ga", "Ga", "Ga", "Ga", "N", "N", "N", "N", "N", "N", "N", "N", "Al", "Al", "Al", "Al", "Al", "Al", "Al", "Al", "N", "N", "N", "N", "N", "N", "N", "N", "Ga", "Ga", "Ga", "Ga", "Ga", "Ga", "Ga", "Ga", "N", "N", "N", "N", "N", "N", "N", "N", "Al", "Al", "Al", "Al", "Al", "Al", "Al", "Al", "N", "N", "N", "N", "N", "N", "N", "N", "Ga", "Ga", "Ga", "Ga", "Ga", "Ga", "Ga", "Ga", "N", "N", "N", "N", "N", "N", "N", "N", "Al", "Al", "Al", "Al", "Al", "Al", "Al", "Al", "N", "N", "N", "N", "N", "N", "N", "N", "Nb", "Nb", "Nb", "In", "Nb", "In", "Nb", "N", "In", "Nb", "Nb", "In", "Nb", "Nb", "Nb", "Nb", "In", "Nb", "Nb", "In", "Nb", "Nb", "Nb", "Nb", "In", "Nb", "Nb", "In", "Nb", "Nb", "Nb", "Nb", "In"], "cartesian_positions_angstrom": [[2.284, 6.756, -14.155], [0.474, 4.478, -13.662], [-1.171, 6.994, -13.726], [-1.514, 10.498, -13.636], [-3.798, 8.918, -13.692], [2.164, 1.92, -13.542], [3.662, 4.672, -13.058], [0.901, 8.87, -12.69], [2.669, 3.19, -11.898], [0.469, 6.287, -11.267], [-1.784, 13.425, -11.093], [-3.458, 10.779, -11.478], [-1.43, 4.497, -11.399], [1.001, 2.448, -10.929], [-1.744, 8.146, -11.081], [-0.279, 10.878, -10.807], [-1.298, 6.351, -10.016], [1.346, 0.785, -9.964], [0.388, 4.138, -10.052], [2.584, 4.676, -10.432], [-0.592, 9.177, -9.698], [-3.3, 8.229, -9.71], [-1.662, 11.9, -9.838], [1.931, 6.596, -9.768], [1.379, 8.615, -9.915], [0.098, 3.693, -8.061], [-3.203, 8.974, -7.938], [-1.637, 11.805, -7.923], [3.261, 5.469, -7.311], [-1.631, 8.125, -7.173], [1.59, 2.689, -7.329], [0.068, 5.466, -7.272], [1.568, 8.255, -7.377], [-3.187, 10.824, -7.331], [-4.802, 8.218, -7.174], [-4.754, 11.752, -8.013], [-6.301, 10.877, -7.257], [3.196, 3.57, -8.075], [1.667, 6.355, -7.862], [-1.432, 6.407, -7.969], [-0.184, 9.167, -7.762], [-0.032, 10.918, -5.322], [-3.169, 10.883, -5.408], [1.583, 8.193, -5.41], [-1.594, 8.156, -5.317], [3.191, 5.445, -5.407], [0.024, 5.44, -5.375], [-0.011, 0.003, -5.385], [1.583, 2.718, -5.425], [-1.611, 11.806, -4.792], [-4.723, 11.802, -4.816], [0.002, 9.075, -4.807], [-3.158, 9.08, -4.785], [1.596, 6.372, -4.842], [-1.562, 6.338, -4.801], [3.142, 3.639, -4.813], [0.024, 3.634, -4.808], [-1.573, 11.804, -2.846], [-4.718, 11.804, -2.846], [0.0, 9.08, -2.846], [-3.145, 9.08, -2.846], [1.573, 6.356, -2.846], [-1.573, 6.356, -2.846], [3.145, 3.632, -2.846], [0.0, 3.632, -2.846], [0.0, 10.896, -2.178], [-3.145, 10.896, -2.178], [1.573, 8.172, -2.178], [-1.573, 8.172, -2.178], [3.145, 5.448, -2.178], [0.0, 5.448, -2.178], [0.0, 0.0, -2.178], [1.573, 2.724, -2.178], [0.0, 10.896, -0.286], [-3.145, 10.896, -0.286], [1.573, 8.172, -0.286], [-1.573, 8.172, -0.286], [3.145, 5.448, -0.286], [0.0, 5.448, -0.286], [0.0, 0.0, -0.286], [1.573, 2.724, -0.286], [-1.573, 11.804, 0.286], [-4.718, 11.804, 0.286], [0.0, 9.08, 0.286], [-3.145, 9.08, 0.286], [1.573, 6.356, 0.286], [-1.573, 6.356, 0.286], [3.145, 3.632, 0.286], [0.0, 3.632, 0.286], [-1.573, 11.804, 2.252], [-4.718, 11.804, 2.252], [0.0, 9.08, 2.252], [-3.145, 9.08, 2.252], [1.573, 6.356, 2.252], [-1.573, 6.356, 2.252], [3.145, 3.632, 2.252], [0.0, 3.632, 2.252], [0.0, 10.896, 2.919], [-3.145, 10.896, 2.919], [1.573, 8.172, 2.919], [-1.573, 8.172, 2.919], [3.145, 5.448, 2.919], [0.0, 5.448, 2.919], [0.0, 0.0, 2.919], [1.573, 2.724, 2.919], [-0.005, 10.897, 4.81], [-3.15, 10.898, 4.817], [1.57, 8.169, 4.814], [-1.57, 8.168, 4.806], [3.148, 5.445, 4.819], [0.003, 5.45, 4.819], [0.001, 0.004, 4.809], [1.573, 2.721, 4.817], [-1.577, 11.812, 5.381], [-4.724, 11.803, 5.402], [-0.004, 9.082, 5.382], [-3.143, 9.074, 5.366], [1.578, 6.356, 5.394], [-1.578, 6.355, 5.381], [3.148, 3.624, 5.394], [0.004, 3.631, 5.386], [-3.14, 9.065, 7.315], [-1.577, 11.827, 7.339], [-0.012, 9.082, 7.345], [-1.585, 6.356, 7.343], [0.015, 3.624, 7.348], [3.161, 3.616, 7.36], [1.554, 0.902, 7.377], [1.577, 6.366, 7.367], [-0.004, 10.913, 7.97], [-3.14, 10.878, 7.953], [-1.58, 8.168, 8.015], [-0.01, 5.446, 7.979], [-1.56, 2.71, 7.996], [-3.16, 5.47, 8.019], [1.589, 2.723, 8.028], [-1.577, 13.61, 8.093], [-0.055, 10.912, 9.847], [-3.118, 10.85, 9.813], [0.002, 5.436, 9.861], [-1.574, 8.171, 9.92], [-1.542, 2.723, 9.884], [1.606, 2.73, 9.933], [1.514, 8.227, 9.933], [-6.283, 10.842, 10.046], [1.578, 6.374, 10.321], [-3.168, 9.069, 10.502], [0.026, 3.632, 10.421], [-0.067, 9.163, 10.494], [-4.651, 11.787, 10.447], [-1.562, 6.344, 10.496], [-1.622, 11.711, 10.539], [3.162, 3.653, 10.616], [-1.52, 9.897, 12.393], [-3.956, 11.726, 12.41], [-3.624, 8.334, 12.545], [1.764, 6.351, 12.443], [-1.49, 6.536, 12.591], [0.134, 3.74, 12.624], [3.23, 3.71, 12.792], [0.453, 0.709, 13.051], [0.584, 8.414, 13.872], [-1.747, 12.704, 14.264], [1.281, 1.969, 14.697], [-3.346, 10.186, 14.838], [-2.028, 7.546, 14.955], [0.713, 5.428, 14.946], [-1.603, 4.165, 14.938], [-0.448, 10.627, 15.394], [3.197, 4.01, 15.882], [0.656, 8.363, 16.788], [0.448, 3.307, 16.996], [-1.09, 5.922, 17.23], [-3.087, 12.147, 17.036], [-5.407, 10.607, 17.007], [-2.677, 8.526, 17.222], [1.908, 6.169, 17.643], [-0.73, 10.538, 18.271], [3.022, 4.13, 18.904], [-3.556, 9.886, 19.328], [1.33, 1.65, 19.3], [-0.521, 7.694, 19.507], [-2.999, 6.367, 19.469], [-0.073, 4.362, 19.509], [-1.979, 12.816, 19.756], [1.964, 6.336, 20.686]]}}], "notes_on_the_results": {"notes": ["in cell 1 the two interfaces together hold much more N than the semiconductor's formula gives, as the search could add and remove atoms; a real contact with less N to draw on could have another barrier", "in its cell the two crystals have mixed, so the interface isn't abrupt: the barrier there is that of the mixed layer found, and not of the contact's own crystal and face, and the interface energy includes the heat of that reaction, as far as this thin cell and short search let it go", "the search could add or remove atoms at the chemical potentials given, as if from a reservoir, and the interface energy includes what that gained; had the two crystals been their only source, with pure elements left over or the alloy's proportions shifted, the same cells would give 0.95 J/m², or less if those elements reacted in turn"]}, "run_times": ["structure search with the learned potential PET-MAD (186 atoms): 892 s on 16 vCPUs (AMD EPYC).", "r²SCAN relaxation in our DFT code (186 atoms): 1,171 s on 16 vCPUs (AMD EPYC).", "r²SCAN single point in our DFT code (186 atoms): 1,081 s on 16 vCPUs (AMD EPYC)."]}